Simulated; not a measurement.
{"series": "Hyperfine couplings: oxygen vacancies in amorphous In–Ga–Zn oxide (In:Ga:Zn = 1:2:1)", "what_changes": "the site", "about": "These values are gathered from the members' own records, and the series may have further members that aren't given here. A pair of members is compared in the methods that have both. The methods disagree on it if two put it in opposite orders, each by more than any stated margin, and it's otherwise too close to tell if one is within that margin. Signs are counted likewise. A percentage is null where the mean size is within the margin. Agreement between methods doesn't show that they're right.", "quantities": [{"quantity": "the standard deviation of the whole ESR pattern at charge +1, in mT", "methods_and_checks": ["Plane-wave PAW DFT in VASP 6.6.1, with the potentials In_d, Ga_d_GW, Zn, O and H, at 450 eV, in a periodic amorphous cell of about 72 metal atoms, made self-consistent at the one k-point (¼, ¼, ¼). Each run begins with a rough one in PBEsol, which in a charged cell gives a BRMIX warning, as it starts from neutral atoms. Every run is a single point at a structure that r²SCAN relaxed in our DFT code, in a cell that a learned potential had quenched. A defect's structure is a minimum from a search about one site. It needn't be the lowest there, nor its charge the stable one. The cell has one defect for about 100 O, and a uniform background cancels any charge. Its O are matched to the perfect film's by the least movement, which also names any vacant site, and a distance from the defect is from the nearest of that site and its H. r²SCAN and LAK are meta-GGAs, and HSE06 is a screened hybrid. A hyperfine coupling, as ESR or ENDOR sees it, is between the cell's one unpaired electron and a nucleus, with the atoms at rest, scalar relativity and no spin–orbit coupling. It has an isotropic (Fermi contact) part and a dipolar one, and its principal values include both. The core's polarisation is included for O, and left out for the metals. The nuclear g-factors are 5.586 for ¹H, −0.758 for ¹⁷O, 1.231 for ¹¹⁵In, 1.344 for ⁶⁹Ga and 0.350 for ⁶⁷Zn, from PySCF's table. An atom's spin is that within its own sphere, so the atoms' spins add up to less than one, and H's small sphere holds only about 37% of a neutral H atom's. The spread is the share of the atoms over which the spin lies, by the participation ratio of their spins' sizes. The pattern's standard deviation is that in field of all the ESR lines together, resolved splittings included, from the couplings of all the cell's In, Ga and H, taken as those isotopes, over all directions, at a g of 2 and in a much greater field. It isn't one line's width, and where one nucleus gives most of it, ESR may see separate lines. In, Ga and Zn count as bonded to O within 2.65, 2.35 and 2.5 Å, and to H within 2.45, 2.2 and 2.25, and H to O within 1.3. Such a form is almost never the stable one, and many sites have none. Of about 2,100, 99% lay over the mean of the two neighbouring charges in HSE06, and a neutral H atom by 1.7 to 3.2 eV. In eight small radicals in r²SCAN, each element's largest principal values were on average within 3% of those of PySCF with all electrons. In another, whose spin lies in a p orbital of O, r²SCAN's isotropic part there was 50% too large, and HSE06's 4%. At a Zn with spin in its d shell, the core's term that is left out can exceed the isotropic coupling. In six defects' cells in r²SCAN, four k-points moved the largest isotropic coupling by at most 3%, though in three the gap closed, so a larger cell, which wasn't tried, might not hold the electron so. LAK's and HSE06's values are at r²SCAN's structure, and would differ at their own. No second code has repeated a film. Against the largest principal values at ten nuclei, of interstitial Zn in ZnSe, H in CaF₂, muonium in MgO and the radicals ZnH, GaO and InO, HSE06's median miss was 5%, with eight within 30%, which passes our bars of 15% and three quarters. r²SCAN's was 5%, and LAK's 6%. But the only Ga and In among them, in GaO and InO, were 46 and 68% too small in HSE06, 30 and 44% in r²SCAN, and 10 and 12% in LAK. We found no measured coupling of a vacancy, or in a film."], "members": [{"member": "cell 1, site 118", "note": "Its form lies over another that a wider search found at its site.", "r²SCAN": 84.1, "LAK": 86.9, "HSE06": 84.4}, {"member": "cell 1, site 118, from a later search", "r²SCAN": 82.9, "LAK": 86.1, "HSE06": 83.5}, {"member": "cell 1, site 132", "r²SCAN": 124.0, "LAK": 121.2, "HSE06": 135.9}, {"member": "cell 1, site 136", "note": "Its form lies over another that a wider search found at its site.", "r²SCAN": 109.0, "LAK": 113.3, "HSE06": 110.5}, {"member": "cell 1, site 136, from a later search", "r²SCAN": 105.3, "LAK": 109.3, "HSE06": 106.8}, {"member": "cell 2, site 124", "note": "Its form lies over another that a wider search found at its site. Its form relaxes to another structure in HSE06.", "r²SCAN": 41.0, "LAK": 40.4, "HSE06": 39.2}, {"member": "cell 2, site 124, from a later search", "r²SCAN": 87.6, "LAK": 90.4, "HSE06": 90.4}, {"member": "cell 2, site 126", "r²SCAN": 315.9, "LAK": 307.1, "HSE06": 340.7}, {"member": "cell 2, site 80", "r²SCAN": 596.8, "LAK": 620.4, "HSE06": 628.6}, {"member": "cell 2, site 98", "r²SCAN": 235.7, "LAK": 225.8, "HSE06": 253.9}, {"member": "cell 3, site 106", "r²SCAN": 118.3, "LAK": 111.0, "HSE06": 123.9}, {"member": "cell 3, site 118", "note": "Its form lies over another that a wider search found at its site.", "r²SCAN": 131.0, "LAK": 121.6, "HSE06": 140.1}, {"member": "cell 3, site 118, from a later search", "note": "Its form is shallow in r²SCAN, and may ionise in a larger cell.", "r²SCAN": 382.4, "LAK": 376.6, "HSE06": 422.4}, {"member": "cell 3, site 125", "r²SCAN": 134.9, "LAK": 140.0, "HSE06": 138.2}, {"member": "cell 3, site 150", "r²SCAN": 59.4, "LAK": 50.3, "HSE06": 58.5}, {"member": "cell 4, site 139", "note": "Its form lies over another that a wider search found at its site.", "r²SCAN": 61.1, "LAK": 60.7, "HSE06": 62.5}, {"member": "cell 4, site 139, from a later search", "r²SCAN": 152.7, "LAK": 156.7, "HSE06": 161.1}, {"member": "cell 4, site 81", "note": "Its form is shallow in r²SCAN, and may ionise in a larger cell.", "r²SCAN": 541.8, "LAK": 557.2, "HSE06": 600.5}, {"member": "cell 4, site 84", "r²SCAN": 51.1, "LAK": 51.7, "HSE06": 52.6}, {"member": "cell 4, site 90", "note": "Its form is shallow in r²SCAN, and may ionise in a larger cell.", "r²SCAN": 24.6, "LAK": 18.8, "HSE06": 19.4}, {"member": "cell 5, site 151", "r²SCAN": 137.9, "LAK": 129.2, "HSE06": 145.8}, {"member": "cell 5, site 157", "r²SCAN": 153.5, "LAK": 145.8, "HSE06": 170.2}, {"member": "cell 5, site 161", "r²SCAN": 580.2, "LAK": 597.7, "HSE06": 608.6}, {"member": "cell 5, site 163", "r²SCAN": 87.5, "LAK": 86.5, "HSE06": 87.5}, {"member": "cell 6, site 110", "r²SCAN": 712.6, "LAK": 740.3, "HSE06": 773.8}, {"member": "cell 6, site 119", "r²SCAN": 128.9, "LAK": 135.2, "HSE06": 132.5}, {"member": "cell 6, site 138", "r²SCAN": 142.6, "LAK": 148.4, "HSE06": 146.9}, {"member": "cell 6, site 161", "note": "Its form lies over another that a wider search found at its site.", "r²SCAN": 91.8, "LAK": 94.5, "HSE06": 95.6}, {"member": "cell 6, site 161, from a later search", "r²SCAN": 72.5, "LAK": 73.0, "HSE06": 75.5}, {"member": "cell 7, site 159", "r²SCAN": 125.7, "LAK": 131.6, "HSE06": 129.4}, {"member": "cell 7, site 89", "r²SCAN": 86.0, "LAK": 80.0, "HSE06": 86.0}, {"member": "cell 8, site 113", "r²SCAN": 78.8, "LAK": 79.9, "HSE06": 80.9}, {"member": "cell 8, site 122", "r²SCAN": 142.6, "LAK": 147.7, "HSE06": 147.4}, {"member": "cell 8, site 91", "r²SCAN": 430.8, "LAK": 433.3, "HSE06": 458.5}], "agreement": {"margin": 1.0, "all methods": {"on_each_member's_sign": {"agree": 34, "disagree": 0}, "on_each_pair's_order": {"agree": 539, "disagree": 15, "too_close_to_tell": 7}}, "LAK against r²SCAN": {"on_each_member's_sign": {"agree": 34, "disagree": 0}, "on_each_pair's_order": {"agree": 542, "disagree": 11, "too_close_to_tell": 8}, "mean_difference": 1.69, "mean_absolute_difference_as_percent_of_the_mean_size": 3.5, "mean_absolute_difference_in_changes_between_members_as_percent_of_their_mean_size": 5.6}, "HSE06 against r²SCAN": {"on_each_member's_sign": {"agree": 34, "disagree": 0}, "on_each_pair's_order": {"agree": 554, "disagree": 3, "too_close_to_tell": 4}, "mean_difference": 11.2, "mean_absolute_difference_as_percent_of_the_mean_size": 6.2, "mean_absolute_difference_in_changes_between_members_as_percent_of_their_mean_size": 9.2}}}, {"quantity": "⁶⁹Ga's isotropic coupling at the metal with the most spin at charge +1, in MHz", "methods_and_checks": ["Plane-wave PAW DFT in VASP 6.6.1, with the potentials In_d, Ga_d_GW, Zn, O and H, at 450 eV, in a periodic amorphous cell of about 72 metal atoms, made self-consistent at the one k-point (¼, ¼, ¼). Each run begins with a rough one in PBEsol, which in a charged cell gives a BRMIX warning, as it starts from neutral atoms. Every run is a single point at a structure that r²SCAN relaxed in our DFT code, in a cell that a learned potential had quenched. A defect's structure is a minimum from a search about one site. It needn't be the lowest there, nor its charge the stable one. The cell has one defect for about 100 O, and a uniform background cancels any charge. Its O are matched to the perfect film's by the least movement, which also names any vacant site, and a distance from the defect is from the nearest of that site and its H. r²SCAN and LAK are meta-GGAs, and HSE06 is a screened hybrid. A hyperfine coupling, as ESR or ENDOR sees it, is between the cell's one unpaired electron and a nucleus, with the atoms at rest, scalar relativity and no spin–orbit coupling. It has an isotropic (Fermi contact) part and a dipolar one, and its principal values include both. The core's polarisation is included for O, and left out for the metals. The nuclear g-factors are 5.586 for ¹H, −0.758 for ¹⁷O, 1.231 for ¹¹⁵In, 1.344 for ⁶⁹Ga and 0.350 for ⁶⁷Zn, from PySCF's table. An atom's spin is that within its own sphere, so the atoms' spins add up to less than one, and H's small sphere holds only about 37% of a neutral H atom's. The spread is the share of the atoms over which the spin lies, by the participation ratio of their spins' sizes. The pattern's standard deviation is that in field of all the ESR lines together, resolved splittings included, from the couplings of all the cell's In, Ga and H, taken as those isotopes, over all directions, at a g of 2 and in a much greater field. It isn't one line's width, and where one nucleus gives most of it, ESR may see separate lines. In, Ga and Zn count as bonded to O within 2.65, 2.35 and 2.5 Å, and to H within 2.45, 2.2 and 2.25, and H to O within 1.3. Such a form is almost never the stable one, and many sites have none. Of about 2,100, 99% lay over the mean of the two neighbouring charges in HSE06, and a neutral H atom by 1.7 to 3.2 eV. In eight small radicals in r²SCAN, each element's largest principal values were on average within 3% of those of PySCF with all electrons. In another, whose spin lies in a p orbital of O, r²SCAN's isotropic part there was 50% too large, and HSE06's 4%. At a Zn with spin in its d shell, the core's term that is left out can exceed the isotropic coupling. In six defects' cells in r²SCAN, four k-points moved the largest isotropic coupling by at most 3%, though in three the gap closed, so a larger cell, which wasn't tried, might not hold the electron so. LAK's and HSE06's values are at r²SCAN's structure, and would differ at their own. No second code has repeated a film. Against the largest principal values at ten nuclei, of interstitial Zn in ZnSe, H in CaF₂, muonium in MgO and the radicals ZnH, GaO and InO, HSE06's median miss was 5%, with eight within 30%, which passes our bars of 15% and three quarters. r²SCAN's was 5%, and LAK's 6%. But the only Ga and In among them, in GaO and InO, were 46 and 68% too small in HSE06, 30 and 44% in r²SCAN, and 10 and 12% in LAK. We found no measured coupling of a vacancy, or in a film."], "members": [{"member": "cell 1, site 118, Ga 32 (3 O)", "note": "Its form lies over another that a wider search found at its site.", "r²SCAN": 2073.0, "LAK": 2160.0, "HSE06": 2085.0}, {"member": "cell 1, site 118, from a later search, Ga 32 (3 O)", "r²SCAN": 2053.0, "LAK": 2143.0, "HSE06": 2071.0}, {"member": "cell 1, site 132, Ga 20 (3 O)", "r²SCAN": 958.0, "LAK": 984.0, "HSE06": 965.0}, {"member": "cell 1, site 136, Ga 48 (3 O)", "note": "Its form lies over another that a wider search found at its site.", "r²SCAN": 2720.0, "LAK": 2830.0, "HSE06": 2759.0}, {"member": "cell 1, site 136, from a later search, Ga 48 (3 O)", "r²SCAN": 2622.0, "LAK": 2727.0, "HSE06": 2663.0}, {"member": "cell 2, site 124, Ga 19 (3 O)", "note": "Its form lies over another that a wider search found at its site. Its form relaxes to another structure in HSE06.", "r²SCAN": 887.0, "LAK": 874.0, "HSE06": 850.0}, {"member": "cell 2, site 124, from a later search, Ga 19 (3 O)", "r²SCAN": 2182.0, "LAK": 2254.0, "HSE06": 2255.0}, {"member": "cell 2, site 98, Ga 20 (3 O)", "r²SCAN": 1164.0, "LAK": 1193.0, "HSE06": 1141.0}, {"member": "cell 3, site 106, Ga 22 (3 O)", "r²SCAN": 1508.0, "LAK": 1559.0, "HSE06": 1492.0}, {"member": "cell 3, site 118, Ga 49 (3 O)", "note": "Its form lies over another that a wider search found at its site.", "r²SCAN": 855.0, "LAK": 862.0, "HSE06": 844.0}, {"member": "cell 3, site 125, Ga 40 (3 O)", "r²SCAN": 3369.0, "LAK": 3499.0, "HSE06": 3454.0}, {"member": "cell 3, site 150, Ga 19 (3 O)", "r²SCAN": 740.0, "LAK": 739.0, "HSE06": 757.0}, {"member": "cell 4, site 139, Ga 29 (3 O)", "note": "Its form lies over another that a wider search found at its site.", "r²SCAN": 1165.0, "LAK": 1150.0, "HSE06": 1199.0}, {"member": "cell 4, site 139, from a later search, Ga 29 (3 O)", "r²SCAN": 3813.0, "LAK": 3916.0, "HSE06": 4026.0}, {"member": "cell 4, site 84, Ga 53 (3 O)", "r²SCAN": 1176.0, "LAK": 1202.0, "HSE06": 1215.0}, {"member": "cell 5, site 151, Ga 44 (3 O)", "r²SCAN": 1510.0, "LAK": 1569.0, "HSE06": 1525.0}, {"member": "cell 5, site 163, Ga 42 (3 O)", "r²SCAN": 2064.0, "LAK": 2091.0, "HSE06": 2090.0}, {"member": "cell 6, site 119, Ga 25 (3 O)", "r²SCAN": 3179.0, "LAK": 3357.0, "HSE06": 3281.0}, {"member": "cell 6, site 138, Ga 26 (3 O)", "r²SCAN": 3565.0, "LAK": 3712.0, "HSE06": 3675.0}, {"member": "cell 6, site 161, Ga 32 (3 O)", "note": "Its form lies over another that a wider search found at its site.", "r²SCAN": 2287.0, "LAK": 2359.0, "HSE06": 2384.0}, {"member": "cell 6, site 161, from a later search, Ga 32 (4 O)", "r²SCAN": 1789.0, "LAK": 1809.0, "HSE06": 1868.0}, {"member": "cell 7, site 159, Ga 45 (3 O)", "r²SCAN": 3134.0, "LAK": 3287.0, "HSE06": 3231.0}, {"member": "cell 7, site 89, Ga 28 (3 O)", "r²SCAN": 1623.0, "LAK": 1658.0, "HSE06": 1621.0}, {"member": "cell 8, site 113, Ga 30 (3 O)", "r²SCAN": 1927.0, "LAK": 1966.0, "HSE06": 1988.0}, {"member": "cell 8, site 122, Ga 29 (3 O)", "r²SCAN": 3563.0, "LAK": 3693.0, "HSE06": 3687.0}], "agreement": {"margin": 10.0, "all methods": {"on_each_member's_sign": {"agree": 25, "disagree": 0}, "on_each_pair's_order": {"agree": 293, "disagree": 3, "too_close_to_tell": 4}}, "LAK against r²SCAN": {"on_each_member's_sign": {"agree": 25, "disagree": 0}, "on_each_pair's_order": {"agree": 294, "disagree": 1, "too_close_to_tell": 5}, "mean_difference": 66.7, "mean_absolute_difference_as_percent_of_the_mean_size": 3.3, "mean_absolute_difference_in_changes_between_members_as_percent_of_their_mean_size": 5.8}, "HSE06 against r²SCAN": {"on_each_member's_sign": {"agree": 25, "disagree": 0}, "on_each_pair's_order": {"agree": 295, "disagree": 0, "too_close_to_tell": 5}, "mean_difference": 48.0, "mean_absolute_difference_as_percent_of_the_mean_size": 2.7, "mean_absolute_difference_in_changes_between_members_as_percent_of_their_mean_size": 5.7}}}, {"quantity": "¹¹⁵In's isotropic coupling at the metal with the most spin at charge +1, in MHz", "methods_and_checks": ["Plane-wave PAW DFT in VASP 6.6.1, with the potentials In_d, Ga_d_GW, Zn, O and H, at 450 eV, in a periodic amorphous cell of about 72 metal atoms, made self-consistent at the one k-point (¼, ¼, ¼). Each run begins with a rough one in PBEsol, which in a charged cell gives a BRMIX warning, as it starts from neutral atoms. Every run is a single point at a structure that r²SCAN relaxed in our DFT code, in a cell that a learned potential had quenched. A defect's structure is a minimum from a search about one site. It needn't be the lowest there, nor its charge the stable one. The cell has one defect for about 100 O, and a uniform background cancels any charge. Its O are matched to the perfect film's by the least movement, which also names any vacant site, and a distance from the defect is from the nearest of that site and its H. r²SCAN and LAK are meta-GGAs, and HSE06 is a screened hybrid. A hyperfine coupling, as ESR or ENDOR sees it, is between the cell's one unpaired electron and a nucleus, with the atoms at rest, scalar relativity and no spin–orbit coupling. It has an isotropic (Fermi contact) part and a dipolar one, and its principal values include both. The core's polarisation is included for O, and left out for the metals. The nuclear g-factors are 5.586 for ¹H, −0.758 for ¹⁷O, 1.231 for ¹¹⁵In, 1.344 for ⁶⁹Ga and 0.350 for ⁶⁷Zn, from PySCF's table. An atom's spin is that within its own sphere, so the atoms' spins add up to less than one, and H's small sphere holds only about 37% of a neutral H atom's. The spread is the share of the atoms over which the spin lies, by the participation ratio of their spins' sizes. The pattern's standard deviation is that in field of all the ESR lines together, resolved splittings included, from the couplings of all the cell's In, Ga and H, taken as those isotopes, over all directions, at a g of 2 and in a much greater field. It isn't one line's width, and where one nucleus gives most of it, ESR may see separate lines. In, Ga and Zn count as bonded to O within 2.65, 2.35 and 2.5 Å, and to H within 2.45, 2.2 and 2.25, and H to O within 1.3. Such a form is almost never the stable one, and many sites have none. Of about 2,100, 99% lay over the mean of the two neighbouring charges in HSE06, and a neutral H atom by 1.7 to 3.2 eV. In eight small radicals in r²SCAN, each element's largest principal values were on average within 3% of those of PySCF with all electrons. In another, whose spin lies in a p orbital of O, r²SCAN's isotropic part there was 50% too large, and HSE06's 4%. At a Zn with spin in its d shell, the core's term that is left out can exceed the isotropic coupling. In six defects' cells in r²SCAN, four k-points moved the largest isotropic coupling by at most 3%, though in three the gap closed, so a larger cell, which wasn't tried, might not hold the electron so. LAK's and HSE06's values are at r²SCAN's structure, and would differ at their own. No second code has repeated a film. Against the largest principal values at ten nuclei, of interstitial Zn in ZnSe, H in CaF₂, muonium in MgO and the radicals ZnH, GaO and InO, HSE06's median miss was 5%, with eight within 30%, which passes our bars of 15% and three quarters. r²SCAN's was 5%, and LAK's 6%. But the only Ga and In among them, in GaO and InO, were 46 and 68% too small in HSE06, 30 and 44% in r²SCAN, and 10 and 12% in LAK. We found no measured coupling of a vacancy, or in a film."], "members": [{"member": "cell 2, site 126, In 16 (5 O)", "r²SCAN": 2895.0, "LAK": 2821.0, "HSE06": 3122.0}, {"member": "cell 2, site 80, In 1 (3 O)", "r²SCAN": 5814.0, "LAK": 6044.0, "HSE06": 6124.0}, {"member": "cell 3, site 118, from a later search, In 13 (5 O)", "note": "Its form is shallow in r²SCAN, and may ionise in a larger cell.", "r²SCAN": 3721.0, "LAK": 3666.0, "HSE06": 4113.0}, {"member": "cell 4, site 81, In 13 (4 O)", "note": "Its form is shallow in r²SCAN, and may ionise in a larger cell.", "r²SCAN": 5240.0, "LAK": 5403.0, "HSE06": 5820.0}, {"member": "cell 5, site 157, In 2 (5 O)", "r²SCAN": 1451.0, "LAK": 1390.0, "HSE06": 1623.0}, {"member": "cell 5, site 161, In 16 (3 O)", "r²SCAN": 5652.0, "LAK": 5823.0, "HSE06": 5929.0}, {"member": "cell 6, site 110, In 5 (5 O)", "r²SCAN": 6941.0, "LAK": 7212.0, "HSE06": 7539.0}, {"member": "cell 8, site 91, In 6 (4 O)", "r²SCAN": 4193.0, "LAK": 4219.0, "HSE06": 4464.0}], "agreement": {"margin": 10.0, "all methods": {"on_each_member's_sign": {"agree": 8, "disagree": 0}, "on_each_pair's_order": {"agree": 28, "disagree": 0}}, "LAK against r²SCAN": {"on_each_member's_sign": {"agree": 8, "disagree": 0}, "on_each_pair's_order": {"agree": 28, "disagree": 0}, "mean_difference": 83.9, "mean_absolute_difference_as_percent_of_the_mean_size": 2.9, "mean_absolute_difference_in_changes_between_members_as_percent_of_their_mean_size": 7.8}, "HSE06 against r²SCAN": {"on_each_member's_sign": {"agree": 8, "disagree": 0}, "on_each_pair's_order": {"agree": 28, "disagree": 0}, "mean_difference": 353.0, "mean_absolute_difference_as_percent_of_the_mean_size": 7.9, "mean_absolute_difference_in_changes_between_members_as_percent_of_their_mean_size": 8.6}}}]}